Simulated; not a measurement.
{"formula": "IrV2S6", "space_group": "P-1", "property": "Bader charges", "method": {"name": "r²SCAN+rVV10, with Bader's analysis of the density", "program": "our DFT code", "known_error": "In our tests on over 100 crystals, our DFT code's and VASP's mean charges of an element differed by 0.01 e in the median, and by about 0.3 e at most, in perchlorates, where our DFT code's match a calculation with all the electrons."}, "notes": ["Sites are numbered by element in the order of the structure's list, and are given only where an element's atoms differ by 0.05 e or more.", "A Bader charge is not an oxidation state: in a salt it's usually smaller, and in an alloy it also counts how the atoms share the space.", "Our own script averages the atoms' charges, and gives any maximum of the density on a bond between two like atoms of a non-metal or metalloid to those atoms.", "The values leave out spin–orbit coupling.", "The remaining notes are on the crystal's structure and ground state.", "Without a U, the gap in r²SCAN+rVV10 of a compound with moments on an open d shell can be several times too narrow.", "r²SCAN+rVV10 can choose the wrong magnetic order, or give one to a crystal that really has none."], "values": {"mean_charges_e": {"Ir": 0.5, "V": 1.59, "S": -0.61}, "charges_of_unlike_sites_e": {"S1": -0.78, "S2": -0.47, "S3": -0.63, "S4": -0.6, "S5": -0.43, "S6": -0.77}, "mean_basin_volumes_Å3": {"Ir": 14.7, "V": 8.6, "S": 22.2}}, "structure": {"cell": {"a": 6.743, "b": 7.71, "c": 7.74, "alpha": 65.91, "beta": 77.1, "gamma": 64.33}, "sites": [["Ir", "2i", 0.2434, 0.0136, 0.4773], ["V", "2i", 0.0782, 0.7005, 0.7991], ["V", "2i", 0.3597, 0.3344, 0.1651], ["S", "2i", 0.032, 0.576, 0.1667], ["S", "2i", 0.1244, 0.7551, 0.4912], ["S", "2i", 0.2377, 0.9055, 0.8162], ["S", "2i", 0.2795, 0.0838, 0.1477], ["S", "2i", 0.3912, 0.2338, 0.489], ["S", "2i", 0.4535, 0.4425, 0.8447]], "relaxed_in": "r²SCAN+rVV10", "starting_structure": "a calculated one from the Alexandria database"}, "ground_state": {"method": "r²SCAN+rVV10", "program": "our DFT code", "energy_above_hull_meV_per_atom": 61, "magnetic_order": "antiferromagnetic", "kind_of_order_is_decided_in_this_method": false}, "notes_on_the_results": {"notes": ["The remaining notes are on the crystal's structure and ground state.", "The crystal's relaxation began in space group C2/m with 9 atoms in the primitive cell, and didn't keep that symmetry.", "Against the structure on which the magnetic orders were first compared, the lowest one's relaxation shifts atoms by up to 0.41 Å."]}, "run_times": {"this_property": ["Our DFT code, r²SCAN+rVV10 single point with Bader charges (36 atoms, 192 k-points, spin-polarised): 20 min on 16 vCPUs (AMD EPYC)."]}}